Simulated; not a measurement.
{"formula": "Mn4N3", "space_group": "I4/mmm", "property": "magnetic moments under pressure", "method": {"name": "r²SCAN, from cells of slightly less and more volume with the shape and atoms relaxed, at 0 K", "program": "dft", "known_error": "In our tests of r²SCAN on three strongly magnetic metals, the net moment's fall with pressure was within 12% of the measured one in two of them, but three times too small in YFe₂, and in 29 crystals whose d ln m/d ln V was 1 or more, another meta-GGA found no magnetic order in half, and typically differed by a factor of two in the rest."}, "notes": ["r²SCAN can give V, Cr or Mn moments that are too large, or that the real metal lacks, and may then make it far too soft. In one test, on ten metals in which a third or more of the atoms were of those elements and had at least 1 μB, three bulk moduli were 24 to 43% below the measured ones, and the rest within 18%.", "The remaining notes are on the crystal's structure and ground state.", "r²SCAN can give a metal moments that are too large, or that the real one lacks, and can choose the wrong order.", "r²SCAN's large moments on Mn made several metals' volumes over 5% too large in our tests."], "values": {"log_moment_slope_with_log_volume": 0.82, "hydrostatic_bulk_modulus_GPa": 143}, "structure": {"cell": {"a": 4.171, "c": 8.139}, "sites": [["Mn", "4c", 0, 0.5, 0], ["Mn", "4e", 0, 0, 0.248], ["N", "2a", 0, 0, 0], ["N", "4d", 0, 0.5, 0.25]], "relaxed_in": "r²SCAN", "starting_structure": "a calculated one from the Alexandria database"}, "ground_state": {"method": "r²SCAN", "program": "dft", "energy_above_hull_meV_per_atom": 27, "magnetic_order": "ferrimagnetic"}, "notes_on_the_results": {"notes": ["With 2% less and more volume (steps of 0.02 in ln V), and the shape and atoms relaxed, in the same magnetic order, the pressure changes by +2.98 and −2.75 GPa, which is a bulk modulus of 143 GPa. Each 1% of volume changes a by 0.35% and c by 0.29%.", "The integral of the spin density's size, which is 2.20 μB per atom, changes by −1.67% when squeezed and by +1.63% when stretched, so d ln m/d ln V is 0.82. The net moment changes by −0.017 and −0.070 μB per formula unit."]}, "run_times": {"this_property": ["r²SCAN relaxation in a fixed cell, 7 runs (7 atoms, 1,152 k-points, spin-polarised): from 10 s to 13 s (both of those: 3 steps) on 16 vCPUs (AMD EPYC), summing to 77 s."]}}